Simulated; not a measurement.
{"formula": "Tl4CePu3S8", "space_group": "R-3m", "property": "relaxed structure and formation energy", "method": {"name": "r²SCAN+rVV10", "program": "dft", "known_error": "On compounds of Pa to Cm in our tests, with or without rVV10, it missed over 50 measured formation enthalpies by 0.07 to 0.08 eV per atom and 147 volumes by 2.2% on average."}, "notes": ["A learned potential took the relaxation's first steps, and DFT finished it. No distortion of lower symmetry was looked for, except any that an order of spins or orbitals brings, so the crystal may be unstable against one.", "The hull is built from a list of measured and predicted phases of these elements, in the same method. Most of those were relaxed by a learned potential and then loosely by DFT, which in a few left the potential's cell as it was.", "In our tests the cohesive energies of Th to Cm missed by up to 1 eV per atom.", "Without spin–orbit coupling, which lowers free atoms of Tl, Pb, Bi and Po, the cohesive energy is too high.", "The density takes Pu's mass number as 244.", "A label such as Tl1 counts that element's sites, in the structure's order.", "Our list of phases has no other structure of this formula, so none was compared.", "r²SCAN leaves the 4f electron of trivalent Ce at the Fermi level, which can make an insulator a metal. A partly filled 4f shell has several states in r²SCAN, and a calculation can end in one that is up to 0.1 eV per atom above the lowest.", "A partly filled 5f shell has several states in r²SCAN, and a calculation can end in one that is up to 0.1 eV per atom above the lowest, with another gap and another ranking of the magnetic orders.", "The moments on plutonium are the spins alone, without the orbital moment, which opposes the spin and is usually as large or larger. The real moments on plutonium, and their order, may be quite different, or they may vanish. With five 5f electrons plutonium's real moment is about 1 μB at most, and with six it is zero, so a larger spin here doesn't mean a larger real moment.", "Plutonium has no stable isotope, so this crystal is radioactive.", "r²SCAN+rVV10 can choose the wrong magnetic order, or give one to a crystal that really has none.", "The moment on Ce is the spin alone, without the orbital moment, which opposes the spin and is usually larger."], "caution": "Some of these results are doubtful; see the notes after them.", "values": {"formation_energy_eV_per_atom": -1.56, "energy_above_hull_meV_per_atom": 0, "cohesive_energy_eV_per_atom": 4.65, "band_gap_eV": 0.32, "density_g_per_cm3": 7.43, "volume_Å3_per_atom": 27.2, "magnetic_order": "ferromagnetic", "kind_of_order_is_decided_in_this_method": false, "net_moment_μB_per_formula_unit": 16.0, "dimensions_of_bonding": 3, "is_polar": false, "nearest_neighbours_Å": {"Pu–S": 2.8, "Ce–S": 2.84, "Tl–S": 3.21}, "neighbours": {"Tl1": "6 S at 3.21 Å [TlS₆ octahedron, angles 79 to 101°]", "Tl2": "6 S (4 at 3.24 and 2 at 3.25 Å) [TlS₆ octahedron, angles 79 to 101°]", "Ce": "6 S at 2.84 Å [CeS₆ octahedron, angles 85 to 95°]", "Pu": "6 S (2 at 2.80 and 4 at 2.81 Å) [PuS₆ octahedron, angles 85 to 95°]", "S1": "3 Pu at 2.80 Å and 3 Tl at 3.25 Å", "S2": "2 Pu at 2.81 Å, 1 Ce at 2.84 Å and 3 Tl (1 at 3.21 and 2 at 3.24 Å)"}, "lowest_mixture_of_other_formulas": [{"formula": "TlPuS2", "space_group": "R-3m", "share_of_atoms": 0.75, "formation_energy_eV_per_atom": -1.515, "structure_is_from": "Alexandria"}, {"formula": "TlCeS2", "space_group": "R-3m", "share_of_atoms": 0.25, "formation_energy_eV_per_atom": -1.677, "structure_is_by_analogy": true}], "energy_above_that_mixture_meV_per_atom": -5}, "structure": {"cell": {"a": 8.258, "c": 22.102}, "sites": [["Tl", "3a", 0, 0, 0], ["Tl", "9e", 0.5, 0, 0], ["Ce", "3b", 0, 0, 0.5], ["Pu", "9d", 0.5, 0, 0.5], ["S", "6c", 0, 0, 0.2333], ["S", "18h", 0.1649, 0.8351, 0.0988]], "relaxed_in": "r²SCAN+rVV10", "before_relaxation": {"source": "a calculated one from the Alexandria database", "space_group": "R-3m", "cell": {"a": 8.221, "c": 22.371}, "sites": [["Tl", "3a", 0, 0, 0], ["Tl", "9e", 0.5, 0, 0], ["Ce", "3b", 0, 0, 0.5], ["Pu", "9d", 0.5, 0, 0.5], ["S", "6c", 0, 0, 0.2308], ["S", "18h", 0.1656, 0.8344, 0.1011]]}}, "notes_on_the_results": {"notes": ["Through its 6 S, Tl1 shares edges with 6 Tl and 6 Pu, and corners with 6 Ce. Through its 6 S, Tl2 shares edges with 6 Tl, 2 Ce and 4 Pu, and corners with 6 Pu. Through its 6 S, Ce shares edges with 6 Tl and 6 Pu, and corners with 6 Tl. Through its 6 S, Pu shares edges with 6 Tl, 2 Ce and 4 Pu, and corners with 6 Tl.", "The formation energy is relative to hcp Tl, fcc Ce, distorted δ-Pu (not its usual form, antiferromagnetic in r²SCAN+rVV10, unlike the real metal) and orthorhombic S₈.", "The magnetic order is undecided, since the lowest states are too close to rank with confidence.", "Whether the band gap is direct is left open, since the calculated cell is nearly 4 copies of a smaller one, whose bands it folds together. r²SCAN puts the filled 5f levels of plutonium too high and the empty ones too low, so the real gap may be much wider than r²SCAN's. The calculation leaves out spin–orbit coupling, which may narrow or close its gap. In our tests on 202 insulators with thallium, it took 0.15 eV off the gap in the median, and up to 1.0.", "Its bands and formation energy have no values with spin–orbit coupling, since the further runs for that didn't find the crystal's gap again, even without the coupling. Those runs have no gap, with the coupling or without it."]}, "run_times": {"relaxation_and_ground_state": ["The learned potential PET-OMat, first guess at the structure, which DFT may not use (16 atoms): 8 s on 4 vCPUs (AMD EPYC).", "r²SCAN+rVV10 single point (16 atoms, 25 k-points, spin-polarised): 1.9 min on 4 vCPUs (Intel Xeon).", "r²SCAN+rVV10 single point, 12 runs (spin-polarised): from 33 s (32 atoms, 49 k-points, light settings) to 17 min (64 atoms, 64 k-points, light settings) on 16 vCPUs, summing to 38 min.", "r²SCAN+rVV10 relaxation, 4 runs (spin-polarised): from 2.8 min (16 atoms, 8×8×8 k-mesh, 2 steps) to 14 min (32 atoms, 256 k-points, 4 steps) on 16 vCPUs, summing to 25 min.", "r²SCAN+rVV10 single point with band energies, 3 runs (16 atoms, spin-polarised): from 53 s (3×3×3 k-mesh, bands at 14 k-points) to 3.8 min (8×8×8 k-mesh, bands at 30 k-points) on 16 vCPUs, summing to 7.8 min.", "r²SCAN+rVV10+SOC single point with band energies (16 atoms, 3×3×3 k-mesh, bands at 14 k-points): 4.5 min on 16 vCPUs (AMD EPYC).", "Together these used 20 vCPU-hours."]}}